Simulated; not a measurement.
{"title": "A matched pair for the selective deposition of Al₂O₃: AlCl₃, with aniline as the inhibitor, on Cu(111) and on SiO₂", "precursor": "AlCl₃ [aluminium trichloride]", "inhibitor": "aniline", "co-reactant": "H₂O [water]", "series": ["Selective deposition: AlCl₃ [aluminium trichloride], after aniline, on two surfaces. The first is each member in turn, and the second is amorphous SiO₂ with 4.1 OH per nm²", "Selective deposition: each precursor, after aniline, on two surfaces. The first is bare Cu(111), and the second is amorphous SiO₂ with 4.1 OH per nm²"], "method": "Plane-wave PAW DFT, on periodic slabs. Learned potentials quenched any glass and proposed the poses and paths, and r²SCAN+rVV10 refined the lowest, so it gives the structures, bond lengths and charges. The other functionals' energies are single points on those structures, with hybrids only where the slab has a gap. A lower pose or path may exist, and only a few sorts of first reaction were searched. On a layer those were up to three sorts at what is left of the surface, and one attack on the inhibitor.", "known_errors": "Such calculations failed our test of whether they predict a measured selectivity. A kinetic rule, which we fixed beforehand, turned their energies into a call of growth on one surface, on the other, or with no selectivity. It was right for 22 of 50 published cases (44%), where always saying “no selectivity” is right for 25. Of the 25 selective cases it got 6 and had 3 backwards, and it called 9 of the other 25 selective. Where all the functionals agreed it was right for 19 of 38. On 24 further cases it got 11, as does that same guess. This tests the slabs, the energies and that rule together, and says nothing of any one energy's accuracy. The simpler comparisons of rates that are given here weren't tested themselves, and neither they nor the methods' agreement should be read as a forecast of whether or where a film grows. Each surface is one small, ideal patch, which is taken to stay as it is. A rate is that of the most reactive site that was found, however scarce, so a face with few such sites can seem as reactive as one with many. Steps, grain boundaries, dirt, later reactions, the precursor's decomposition in the gas and the growth of nuclei are left out, so a ratio of first steps' rates isn't a film's selectivity. This method's transition states missed our check against measurements: r²SCAN+rVV10 put 18 of 19, mostly of small molecules on silicon and metals, lower against the gas than experiments do, and was off by 0.38 eV on average (76% of their mean size, or 3.7 decades in a rate at 250 °C), and rev-vdW-DF2 by 0.30 eV (59%). A second check judged r²SCAN+rVV10's mean errors by pass marks that we fixed beforehand. Its measurements are mostly of small molecules, and its desorptions mostly of weakly bound ones, near 200 K. The 55 free-energy barriers to desorption from metals were 22% off, mostly too high, which passes, but is no better than guessing one value for all (rev-vdW-DF2 was 30% off, mostly too low, and misses). Without Au and Ag r²SCAN+rVV10's error is 32%, which would miss. The 31 on bare oxides and graphite were 18% off, which passes (rev-vdW-DF2 was 29% off, and misses). The 20 prefactors of desorption were 1.5 decades off, mostly too high, which only just passes, but is no better than guessing one value for all. The 16 free-energy barriers to a first reaction on metals were 26% off, mostly too low, which misses (rev-vdW-DF2 was 26% off, mostly too low, and misses). The 14 free-energy barriers to a layer's decomposition on metals were 51% off, mostly too high, which misses, and is no better than guessing one value for all (rev-vdW-DF2 was 50% off, and misses). The worst was four times too high, in a perfect layer that left its fragments no free site, and 3 more layers gave no value. The 10 chances that a precursor reacts at a collision were 4.2 decades off, too high in 8, which misses, and is no better than guessing one value for all (rev-vdW-DF2 was 4.0 decades off, too high in 8, and misses). About half of those references are our estimates from the dose that saturates a face, whereas the calculation is for its best site. The 12 chances that H₂ or CH₄ reacts at a collision with a metal were 1.6 decades off, too high in 12, which passes (rev-vdW-DF2 was 1.0 decades off, too high in 10, and passes). The 43 full layers' densities were 27% off, which misses. On metals the outcome was right for 42 of 43 molecules that react on heating, and 18 of 27 that leave whole, which misses. Another 5 of its slowest cases hadn't ended. No rate was checked for a precursor of Mo, Ru or Hf, on a native oxide, or for any precursor on a layer. The SiO₂ slab isn't in its lowest form. The values here count from the slab as it was prepared, unless they say otherwise.", "definitions": "Energies are electronic ones, in eV, with no zero-point term. A binding energy, a top and a reaction energy count from the surface and the molecule apart, and are negative where they lie lower. A reaction's top is its highest saddle, or what stands in for one, and its products may lie higher still. Its barrier is that top above the whole molecule's bound state, as it's given. No barrier was searched between that state and the gas or a path's start, so the desorption barrier is taken as the binding's size. A reaction's values are those of the site where its path was followed, and its product may lie lower at another. A table of the fastest reaction's rates takes each method's own fastest at each temperature. But on a layer each reaction's way in from the gas was followed too, and gives the top where it's the harder step. A layer's loss counts from the intact layer, with any co-reactant apart. It's that of one of the better-held molecules, so a weaker one may go sooner, and the last ones later. A method that has no value for it is given r²SCAN+rVV10's in the fates. Those and the uptakes are a freshly dosed layer's, before any co-reactant. A star marks what is bound to the surface, and ·H a molecule or ligand that has taken up a hydrogen.", "rates": {"about": "Rates are by transition-state theory, from each named method's energies on r²SCAN+rVV10's structures, with a value for each temperature. The spread is the range of the methods' logarithms. rev-vdW-DF2 and optB88-vdW are close kin, so their agreement shows little. Gases are ideal, with their translation, rigid rotation, symmetry number and spin. Calculated vibrations are r²SCAN+rVV10's harmonic ones, of the whole molecule and of the surface's light atoms that it engages. A small imaginary one counts as real, and any under 50 cm⁻¹ is raised to that. Vibrations from the clean face are r²SCAN+rVV10's harmonic ones for the same sort of state without the inhibitor, so they leave out any entropy that crowding takes. Estimated vibrations come from a rule of ours, which turns a gas's rigid motions into soft vibrations and is fitted to calculated ones, so their prefactors are only typical ones. On 919 calculated states, most of them outside that fit, it misses the free energy's thermal part by 12% on average (about 13-fold in a rate at 280 °C), and by far more with bulky ligands, so it's shifted to match a like calculated state where there is one. Every site is taken to cover 0.2 nm², to match the calculated one, to ignore its neighbours and to trap each molecule that strikes it while it's empty. Desorption follows from that by detailed balance. “At once” marks a constant over kT/h, about 10¹³ s⁻¹, where this theory fails and no spread is given. A reaction's rate is how fast an unreacted site is converted for good, if that were its only reaction. A product can fall back until its by-product leaves, or until a further step uses it up, which is assumed to take a second. Only the time that a site spends unreacted is counted, so a rate can exceed that step's. A layer's group that leaves as a molecule counts as lost only once it's in the gas. An H atom that splits off an arriving molecule on a metal is assumed not to return. The rate includes the wait for a molecule, so it can't exceed the collisions, and methods that all reach that limit may still differ on the barrier. Tunnelling, other conformers and a weakly bound molecule's free gliding are left out, so the spread isn't the whole error. These are single steps on an ideal face, and not rates of growth.", "celsius": [150, 250, 350], "pressures_Pa": {"precursor": 10, "inhibitor": 100, "co-reactant": 100}}, "surfaces": {"Cu(111)": {"is": "bare Cu(111)", "work_function_eV": {"r²SCAN+rVV10": 4.93}}, "SiO₂": {"is": "amorphous SiO₂ with 4.1 OH per nm²", "note": "This is one patch of 1.5 nm² of one glass, whose sites differ from each other and from other patches'. It has strained small rings, and hollows about 5 Å deep.", "its_form_here": "These are the values of another form of the surface, 0.02 eV below the prepared one in r²SCAN+rVV10, to which it relaxed once a molecule was taken off.", "slab's_band_edges_from_the_vacuum_eV": {"r²SCAN+rVV10": {"highest_filled": -7.92, "lowest_empty": -1.73}, "HSE06-D3(BJ)": {"highest_filled": -8.86, "lowest_empty": -1.54}}}}, "precursor_on_the_clean_surfaces": {"Cu(111)": {"cell": "0.88 nm², 64 atoms before the gas, 4×4 k-points and 510 eV", "whole_molecule": {"held_by": "3 bonds between its Al and the face's Cu and 2 bonds between its Cl and the face's Cu", "shortest_distances_Å": {"its Al to the face's Cu": 2.48, "its Cl to the face's Cu": 2.54}, "its_most_stretched_bond": "Al–Cl, by 6%", "bader_charge_of_the_bound_molecule_e": -0.02, "binding_energy_eV": {"r²SCAN+rVV10": -1.62, "rev-vdW-DF2": -1.23, "optB88-vdW": -1.27, "spread": "0.39 eV (24%)"}, "vibrations": "calculated", "desorption": {"log10_prefactor_per_second_at_250_C": 15.9, "log10_rate_constant_per_second": {"r²SCAN+rVV10": [-2.1, 1.3, 3.7], "rev-vdW-DF2": [2.4, 5.0, 6.8], "optB88-vdW": [2.0, 4.7, 6.5], "spread": [4.5, 3.7, 3.1]}}}, "fastest_reaction_by_r²SCAN+rVV10_at_250_C": {"equation": "AlCl₃ → AlCl₂* + Cl*", "doubts": ["Some of these results are doubtful; see the notes after them."], "sort": "scission of its Al–Cl bond", "lengths_at_its_top_Å": {"Al–Cl, parting": 3.51}, "bader_charge_of_the_gas's_atoms_at_its_end_e": -0.06, "reaction_energy_eV": {"r²SCAN+rVV10": -1.57, "rev-vdW-DF2": -1.11, "optB88-vdW": -1.1, "spread": "0.47 eV (30%)"}, "vibrations": "calculated", "log10_prefactor_per_second_at_250_C": 12.5, "notes_on_the_results": {"doubts": ["By r²SCAN+rVV10 at 250 °C its product mostly falls back, so its rate rests on the assumed further step, and would be higher if that is quicker, as when its parts move apart on the metal or one of them desorbs."]}}}, "SiO₂": {"cell": "1.45 nm², 101 atoms before the gas, 1×1 k-points and 540 eV", "whole_molecule": {"held_by": "1 bond between its Al and the face's O and 1 hydrogen bond between its Cl and the face's H", "shortest_distances_Å": {"its Al to the face's O": 1.85, "its Cl to the face's H": 2.28}, "its_most_stretched_bond": "Al–Cl, by 4%", "bader_charge_of_the_bound_molecule_e": 0.02, "binding_energy_eV": {"r²SCAN+rVV10": -1.88, "rev-vdW-DF2": -1.67, "optB88-vdW": -1.81, "HSE06-D3(BJ)": -1.91, "ωB97M-V": -1.79, "spread": "0.24 eV (13%)"}, "vibrations": "calculated", "desorption": {"log10_prefactor_per_second_at_250_C": 17.2, "log10_rate_constant_per_second": {"r²SCAN+rVV10": [-0.2, 2.6], "rev-vdW-DF2": [-1.8, 1.8], "optB88-vdW": [-3.5, 0.5, 3.1], "HSE06-D3(BJ)": [-4.7, -0.5, 2.3], "ωB97M-V": [-3.3, 0.7, 3.3]}}}, "fastest_reaction_by_r²SCAN+rVV10_at_250_C": {"equation": "O–H* + AlCl₃ → O–AlCl₂* + HCl", "sort": "exchange of its Cl with the face's O–H", "lengths_at_its_top_Å": {"O–H, parting": 1.37, "H–Cl, forming": 1.43, "Al–O, forming": 1.78}, "reaction_energy_with_the_by_product_in_the_gas_eV": {"r²SCAN+rVV10": -0.86, "rev-vdW-DF2": -0.7, "optB88-vdW": -0.81, "HSE06-D3(BJ)": -0.85, "ωB97M-V": -0.87, "spread": "0.17 eV (20%)"}, "the_same_with_the_product_settled_to_a_lower_form_which_the_rates_do_not_use_eV": {"r²SCAN+rVV10": -1.38, "rev-vdW-DF2": -1.22, "optB88-vdW": -1.32, "HSE06-D3(BJ)": -1.36, "ωB97M-V": -1.35, "spread": "0.16 eV (12%)"}, "desorption_barrier_of_the_by_product_eV": {"r²SCAN+rVV10": 0.35, "rev-vdW-DF2": 0.29, "optB88-vdW": 0.31, "HSE06-D3(BJ)": 0.31, "ωB97M-V": 0.27, "spread": "0.08 eV (23%)"}, "vibrations": "calculated", "log10_prefactor_per_second_at_250_C": 11.8}}}, "inhibitor_on_the_clean_surfaces": {"Cu(111)": {"cell": "0.88 nm², 64 atoms before the gas, 4×4 k-points and 510 eV", "whole_molecule": {"held_by": "1 bond between its N and the face's Cu", "shortest_distances_Å": {"its N to the face's Cu": 2.21}, "bader_charge_of_the_bound_molecule_e": 0.06, "binding_energy_eV": {"r²SCAN+rVV10": -1.18, "rev-vdW-DF2": -0.86, "optB88-vdW": -0.96, "spread": "0.32 eV (27%)"}, "vibrations": "calculated", "desorption": {"log10_prefactor_per_second_at_250_C": 17.2, "log10_rate_constant_per_second": {"r²SCAN+rVV10": [6.8, 8.4], "rev-vdW-DF2": [8.1, 9.8, 11.0], "optB88-vdW": [6.9, 8.9, 10.2]}}}, "fastest_reaction_by_r²SCAN+rVV10_at_250_C": {"equation": "aniline → NHPh* + H*, by N–H scission", "doubts": ["Some of these results are doubtful; see the notes after them."], "sort": "scission of its N–H bond", "lengths_at_its_top_Å": {"N–H, parting": 1.62}, "bader_charge_of_the_gas's_atoms_at_its_end_e": -0.78, "reaction_energy_eV": {"r²SCAN+rVV10": -0.78, "rev-vdW-DF2": -0.26, "optB88-vdW": -0.29, "spread": "0.52 eV (67%)"}, "vibrations": "calculated", "log10_prefactor_per_second_at_250_C": 12.5, "notes_on_the_results": {"doubts": ["By r²SCAN+rVV10 at 250 °C its H could return within a second, so its rate holds only if that H is carried off.", "Its reaction energy is that of a lower form of the product, to which no way was calculated."]}}, "other_reactions": [{"equation": "aniline → C₆H₆N* + H*, by C–H scission", "r²SCAN+rVV10": {"reaction_energy_eV": -0.48}}]}, "SiO₂": {"cell": "1.45 nm², 101 atoms before the gas, 1×1 k-points and 540 eV", "whole_molecule": {"held_by": "1 hydrogen bond between its N and the face's H", "shortest_distances_Å": {"its N to the face's H": 1.73}, "bader_charge_of_the_bound_molecule_e": 0.11, "binding_energy_eV": {"r²SCAN+rVV10": -1.13, "rev-vdW-DF2": -1.03, "optB88-vdW": -1.3, "HSE06-D3(BJ)": -1.16, "ωB97M-V": -1.17, "spread": "0.27 eV (24%)"}, "vibrations": "calculated", "desorption": {"log10_prefactor_per_second_at_250_C": 17.4, "log10_rate_constant_per_second": {"r²SCAN+rVV10": [5.1, 7.5, 9.0], "rev-vdW-DF2": [6.3, 8.5, 9.9], "optB88-vdW": [3.1, 5.8, 7.7], "HSE06-D3(BJ)": [4.7, 7.2, 8.8], "ωB97M-V": [4.7, 7.1, 8.7], "spread": [3.2, 2.7, 2.2]}}}, "fastest_reaction_by_r²SCAN+rVV10_at_250_C": {"equation": "OH* + aniline → NHPh* + H₂O", "doubts": ["Some of these results are doubtful; see the notes after them."], "sort": "condensation of its N–H with the face's O–H group", "lengths_at_its_top_Å": {"N–H, parting": 1.34, "O–H, parting": 1.34, "Si–N, forming": 1.85, "H–O, forming": 1.18}, "desorption_barrier_of_the_by_product_eV": {"r²SCAN+rVV10": 0.5, "rev-vdW-DF2": 0.38, "optB88-vdW": 0.46, "HSE06-D3(BJ)": 0.39, "ωB97M-V": 0.47, "spread": "0.12 eV (24%)"}, "vibrations": "calculated", "log10_prefactor_per_second_at_250_C": 11.8, "notes_on_the_results": {"doubts": ["An approximate top stands in for its transition state, so its rate is rough.", "Its top is a saddle that a separate search of ours found, and wasn't converged again here."]}}, "other_reactions": [{"equation": "aniline → NHPh* + H*, by N–H scission, opening one of the face's Si–O bonds", "r²SCAN+rVV10": {"reaction_energy_eV": -0.46}, "notes_on_the_results": {"doubts": ["At 250 °C its product mostly falls back."]}}]}}, "inhibitor_layers": {"Cu(111)": {"form": "a layer of C₆H₆N from aniline, held by N–Cu bonds (aniline → C₆H₆N* + ½ H₂)", "height_Å": 6.4, "bonds_to_the_face": {"N–Cu": {"for_each_molecule": 2.0, "mean_Å": 2.04}}, "share_of_the_face_hidden_from_above": 1.0, "widest_opening_from_above_Å": 0.1, "widest_opening_with_one_missing_Å": 1.8, "energy_of_adding_the_first_eV": {"r²SCAN+rVV10": -0.46, "rev-vdW-DF2": -0.1, "optB88-vdW": -0.18, "spread": "0.36 eV (78%)"}, "loss_by_H₂O": {"equation": "C₆H₆N* + H₂O → aniline + OH*", "doubts": ["Some of these results are doubtful; see the notes after them."], "reaction_energy_with_the_by_product_in_the_gas_eV": {"r²SCAN+rVV10": 0.24, "rev-vdW-DF2": 0.18, "optB88-vdW": 0.34, "spread": "0.16 eV (67%)"}, "the_same_with_the_product_settled_to_a_lower_form_which_the_rates_do_not_use_eV": {"r²SCAN+rVV10": 0.1, "rev-vdW-DF2": 0.03, "optB88-vdW": 0.17, "spread": "0.14 eV (140%)"}, "vibrations": "calculated", "log10_rate_per_molecule_per_second": {"r²SCAN+rVV10": [0.7, 0.9, 1.0], "rev-vdW-DF2": [-0.9, -0.4, 0.0], "optB88-vdW": [-0.5, 0.0, 0.3], "spread": [1.6, 1.3, 1.0]}, "notes_on_the_results": {"doubts": ["The layer is crowded, in that its weakest molecule gains 0.6 eV less than a lone one in r²SCAN+rVV10. Any one molecule's loss can relieve that, so a fast loss may only thin the layer."]}}, "notes_on_the_results": {"doubts": ["At 200 °C, with the inhibitor at 100 Pa and what it gives off at 0.1 Pa, this layer's free energy is about 1.2 eV a cell above that of the clean face, by r²SCAN+rVV10 and a lone molecule's thermal terms. So it would fill only with more of the inhibitor, or less of that gas."]}}, "SiO₂": {"form": "a layer of C₆H₆N from aniline, held by N–Si bonds, in place of some of the face's OH (aniline + OH* → C₆H₆N* + H₂O)", "molecules_in_the_cell": 5, "molecules_per_nm2": 3.4, "height_Å": 3.9, "bonds_to_the_face": {"N–Si": {"mean_Å": 1.7}}, "hydrogen_bonds": {"the face's O–H to its N": {"for_each_molecule": 0.2, "mean_Å": 1.78}, "its N–H to the face's O": {"for_each_molecule": 0.2, "mean_Å": 2.17}}, "share_of_the_face_hidden_from_above": 0.81, "widest_opening_from_above_Å": 3.2, "energy_of_adding_the_first_eV": {"r²SCAN+rVV10": 0.11, "rev-vdW-DF2": 0.12, "optB88-vdW": -0.07, "HSE06-D3(BJ)": -0.05, "ωB97M-V": 0.0, "spread": "0.19 eV (173%)"}, "notes_on_the_results": {"doubts": ["By r²SCAN+rVV10 this form wouldn't be taken up in 100 s at 100 Pa and then stay for a second, between 100 and 300 °C, so the layer may not form.", "At 200 °C, with the inhibitor at 100 Pa and what it gives off at 0.1 Pa, this layer's free energy is about 0.4 eV a cell above that of a layer of 1 molecule, by r²SCAN+rVV10 and a lone molecule's thermal terms. So it would fill only with more of the inhibitor, or less of that gas."]}}}, "precursor_on_a_full_layer": {"Cu(111)": {"note": "These take the layer as given, though r²SCAN+rVV10 doesn't show it to stay at 350 °C.", "cell": "1.48 nm², with 212 atoms in the slab and its layer, 2×2 k-points and a cutoff of 510 eV", "whole_molecule": {"held_by": "bonding of its Al to an inhibitor's C", "shortest_distances_Å": {"its Al to an inhibitor's C": 2.18}, "height_of_its_Al_above_the_undisturbed_layer's_highest_heavy_atom_Å": 2.1, "bader_charge_of_the_bound_molecule_e": -0.05, "binding_energy_eV": {"r²SCAN+rVV10": -0.83, "rev-vdW-DF2": -0.66, "optB88-vdW": -0.78, "spread": "0.17 eV (20%)"}, "vibrations": "estimated", "desorption": {"log10_prefactor_per_second_at_250_C": 16.4, "log10_rate_constant_per_second": {"r²SCAN+rVV10": [7.3, 9.0, 10.2], "rev-vdW-DF2": [9.2, 10.6, 11.5], "optB88-vdW": [7.8, 9.5, 10.6], "spread": [1.9, 1.6, 1.3]}}}}, "SiO₂": "It wasn't calculated, since this layer isn't shown to stay at any of these temperatures, by any of the methods."}, "precursor_on_a_layer_with_one_molecule_missing": {"Cu(111)": {"note": "These take the layer as given, though r²SCAN+rVV10 doesn't show it to stay at 350 °C.", "cell": "1.48 nm², with 199 atoms in the slab and its layer, 2×2 k-points and a cutoff of 510 eV", "doubts": ["Some of these results are doubtful; see the notes after them."], "whole_molecule": {"held_by": "bonding of its Al to an inhibitor's C", "shortest_distances_Å": {"its Al to an inhibitor's C": 2.2}, "height_of_its_Al_above_the_undisturbed_layer's_highest_heavy_atom_Å": 1.6, "bader_charge_of_the_bound_molecule_e": -0.05, "binding_energy_eV": {"r²SCAN+rVV10": -0.98, "rev-vdW-DF2": -0.85, "optB88-vdW": -1.02, "spread": "0.17 eV (17%)"}, "vibrations": "estimated", "desorption": {"log10_prefactor_per_second_at_250_C": 16.4, "log10_rate_constant_per_second": {"r²SCAN+rVV10": [5.5, 7.6, 9.0], "rev-vdW-DF2": [7.0, 8.8, 10.0], "optB88-vdW": [4.9, 7.1, 8.6], "spread": [2.1, 1.7, 1.4]}}}, "fastest_reaction_by_r²SCAN+rVV10_at_250_C": {"equation": "[C₆H₆N]* + AlCl₃ → Cl* + [C₆H₆N]AlCl₂, where the inhibitor's group is in square brackets", "doubts": ["Some of these results are doubtful; see the notes after them."], "sort": "an attack at the N that anchors the inhibitor, with a ligand going to the face's Cu", "lengths_at_its_top_Å": {"Al–Cl, parting": 2.17, "Al–N, forming": 2.97}, "reaction_energy_with_the_by_product_in_the_gas_eV": {"r²SCAN+rVV10": -0.5, "rev-vdW-DF2": -0.55, "optB88-vdW": -0.44, "spread": "0.11 eV (22%)"}, "vibrations": "estimated", "log10_prefactor_per_second_at_250_C": 13.1, "notes_on_the_results": {"doubts": ["Its product is a lower form that another search met, perhaps at another place, and no path to that form was searched.", "In the learned potential its products didn't keep the equation's bonds while they lay together on the surface, so only their energy apart is given."]}}, "notes_on_the_results": {"doubts": ["The whole precursor also has a lower state between the inhibitors. In r²SCAN+rVV10 it lies at -1.21 eV from the gas, and a held structure on that way in at -0.29. The rates don't wait in it, and so may be too high where it's cool."]}}, "SiO₂": "It wasn't calculated, since this layer isn't shown to stay at any of these temperatures, by any of the methods."}, "comparison": {"about": "These are calculated steps on ideal slabs, and no forecast of whether or where a film grows, even where the methods agree. A rule that we built on such steps called 22 of 50 published cases of selective deposition rightly (44%), where always saying “no selectivity” gets 25. What follows comes from the same states as the rates above. The precursor's uptake is how often an empty site gains it for at least a second. Where the bound molecule stays that long, every collision is assumed to count, less any that a calculated saddle before that state turns back. Otherwise it's the collisions times the chance of its likeliest reaction that leaves its central atom there. It has a range where a product can fall back or carry that atom off, or where the whole molecule, if it ignored its neighbours, would fill most sites but leaves within a second, as the further step that uses that state up takes a second or no time. Where r²SCAN+rVV10 has a by-product leave within that second, its calculated exit is the further step, and gives no range. By our own criterion the inhibitor stays where a lone molecule takes the layer's form within 100 s at 100 Pa, and then can't return to the gas within a second. A form that loses an H to a metal, or an acidic one to a bare metallic nitride's N or a metal's adsorbed O (whose hop to the metal is assumed), stays instead unless it's over 0.2 eV uphill in free energy, with that H adsorbed or gone as H₂ at 0.1 Pa, and always where we lack the H's energy. The layer is then taken to be complete, unless heat removes one of its molecules, or takes one over the top of a scission on a metal (other than a β hydrogen's), within a second, which may only thin it, and the precursor then has no rate. Nor has it where a form that wouldn't last crosses such a top, or loses one of two fragments other than H, sooner than it returns to the gas. Otherwise, where no form stays the surface is taken to be clean, though a few molecules may still break there, and where only another form does, whose layer wasn't calculated, the precursor has no rate. A layer is full by our own cut-off on what a further molecule gains, and a missing molecule's site is as it was before the inhibitor came. Further bonds, cross-links and reactions of a molecule's leftover ligands are left out, and only a few sorts of loss were searched. A form that has given off a by-product is assumed not to return, though on a hydroxylated oxide it might, by taking a neighbouring OH's proton.", "the_inhibitor's_fate": {"Cu(111)": {"note": "These leave out its decomposition, which has no calculated rate.", "r²SCAN+rVV10": ["stays but may not fill its layer", "stays only if its by-product can't return", "doesn't stay"], "rev-vdW-DF2": ["doesn't stay", "doesn't stay", "doesn't stay"], "optB88-vdW": ["doesn't stay", "doesn't stay", "doesn't stay"]}, "SiO₂": {"r²SCAN+rVV10": ["reacts too slowly to stay", "reacts too slowly to stay", "reacts too slowly to stay"], "rev-vdW-DF2": ["reacts too slowly to stay", "reacts too slowly to stay", "reacts too slowly to stay"], "optB88-vdW": ["reacts too slowly to stay", "reacts too slowly to stay", "reacts too slowly to stay"], "HSE06-D3(BJ)": ["reacts too slowly to stay", "reacts too slowly to stay", "reacts too slowly to stay"], "ωB97M-V": ["reacts too slowly to stay", "reacts too slowly to stay", "reacts too slowly to stay"]}}, "log10_of_the_precursor's_uptake_on_Cu(111)_over_that_on_SiO₂": {"without the inhibitor": {"r²SCAN+rVV10": [0.0, "-1.7 to 0.0", "-3.9 to 0.0"], "rev-vdW-DF2": ["-3.7 to 0.0", "-6.0 to 0.0", "-7.6 to 0.0"], "optB88-vdW": ["-3.8 to 0.0", "-6.1 to 0.0", "-7.6 to 0.0"], "spread": [4.4, 3.7]}}, "at_250_C": {"the inhibitor": "By r²SCAN+rVV10, on Cu(111) the inhibitor stays only if its by-product can't return, and on SiO₂ it reacts too slowly to stay. On Cu(111) the layer's form lasts only if the H that it loses is carried off. On Cu(111) H₂O removes a better-held molecule of the layer in about 10^-1 s (C₆H₆N* + H₂O → aniline + OH*, +0.2 eV), which may only thin it, as it's crowded. What that leaves can differ from the calculated gap. On Cu(111) the full layer's free energy is about 1.7 eV a cell above that of the clean face, with its by-product at 0.1 Pa, so it may not fill. On Cu(111) no rate is given for the layer's loss by heat. On SiO₂ the inhibitor would react in about 10^4.9 s, so a longer dose or a slightly lower barrier would leave some of it. On SiO₂ the inhibitor's own barrier is rough, as its top is no saddle. By rev-vdW-DF2 and optB88-vdW, on Cu(111) it doesn't stay.", "without the inhibitor": "By r²SCAN+rVV10, on Cu(111) the precursor is taken up by reacting (AlCl₃ → AlCl₂* + Cl*), at about 10^3 s⁻¹, or at about 10^4 s⁻¹ if the whole molecule, which fills most sites but leaves within a second, is used up at once. On Cu(111) that uptake is an empty site's, but most sites hold the whole molecule, and so react at about 10^0 s⁻¹. On SiO₂ the precursor binds by 1.9 eV and stays, and is assumed to be taken up at every collision, which is an upper limit, as any barrier on its way in is left out. Its calculated uptake is left undecided between the two by all 3 methods. It's over 1 s⁻¹ on both by r²SCAN+rVV10."}}, "run_times": {"about": "Measured hours of all the calculations that this pair draws on, most of which other records share. A card is a GPU.", "programs": ["dft", "dft", "PET-MAD-S 1.6.0", "simple-dftd3 1.7"], "r²SCAN+rVV10": {"core_hours": 982.12}, "rev-vdW-DF2": {"core_hours": 212.36}, "optB88-vdW": {"core_hours": 181.66}, "HSE06-D3(BJ)": {"core_hours": 14.99, "card_hours": 0.09}, "ωB97M-V": {"core_hours": 40.43, "card_hours": 0.16}, "searches, and other runs": {"core_hours": 564.93, "card_hours": 0.23}}}